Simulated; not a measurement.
{"reaction": "RuCpCl(CO)2 → RuCpCl(CO) + CO", "what": "Loss of CO from dicarbonylchloro(cyclopentadienyl)ruthenium as a neutral molecule, in the gas", "ligands": {"Cp": "cyclopentadienyl", "CO": "carbonyl"}, "about": "Each species is calculated as one uncharged molecule in vacuum, in its lowest form found, whatever its form in a real solid, liquid or vapour. Molecules are chosen to fill series, and some have never been made.", "series": ["Loss of CO from RuCp(CO)2Z as a neutral molecule, in the gas"], "method": {"program": "The DFT code, in Gaussian basis sets, with all electrons and scalar relativity (X2C).", "structures": "Shapes, conformers and spins were searched with the learned potential OrbMol-v2. The lowest few of each spin were then relaxed in PBE0-D3(BJ), which also gave the harmonic vibrations. That used x2c-TZVPPall on C and H, and the energies' basis on other atoms.", "energies": "Single points on those structures, each with a search for lower electronic states, in x2c-TZVPPall (quadruple zeta from K on) with added diffuse functions, and with no counterpoise correction. Open shells are unrestricted, and so is a singlet where that lowers it. Each species has the spin that is lowest in ωB97M-V, which is the main method. ωB97M(2) is a double hybrid. Its second-order term can fail badly for a partly filled d shell, above all in the first row.", "CCSD(T)": "On restricted Hartree–Fock orbitals, in x2c-TZVPPall, plus MP2's change on going to x2c-QZVPPall with added diffuse functions. Hf to Hg instead have cc-pwCVTZ-PP and cc-pwCVQZ-PP, with core potentials. The valence is correlated, with any shells just under it, and the rest is frozen. It isn't extrapolated to a complete basis.", "thermal_terms": "An ideal gas at 1 bar, of rigid rotors with PBE0-D3(BJ)'s unscaled harmonic vibrations. The entropy of modes under about 100 cm⁻¹ is damped by Grimme's formula. Only one conformer counts, so entropies and free energies of floppy molecules are rough. All the methods share these terms, and the spin–orbit shift.", "charges_and_bond_orders": "Intrinsic charges and spin populations come from the DFT code's own form of intrinsic atomic orbitals, and bond orders are Wiberg–Mayer indices in similar orbitals.", "spin_orbit_coupling": "Its shift is that of self-consistent two-component PBE0, in a triple-zeta basis with spin–orbit core potentials on heavy atoms. A light degenerate radical has its first-order lowering instead, and a free F, Cl or Br atom has its hydride's shift plus that lowering (an atom's from the DFT code's built-in PBE atom)."}, "check_against_measurements": "On 25 measured binding enthalpies of neutral ligands (mostly CO on transition metals, and amines and ethers on group 13), ωB97M-V is off by a mean of 13 kJ/mol (12%), and misses the marks that were set beforehand. Its changes between like molecules are 52% off, and 23 of the 27 clear ones have the right sign. The other methods' mean errors are PBE0-D3(BJ) 14% (a miss), r²SCAN-D4 17% (a miss), ωB97M(2) 27% (a miss), CCSD(T) 9.9% on 18. CCSD(T)'s leaves out 2 cases with a free Cu atom or opposed spins, withheld by a rule made after this check showed that such values can be far off.", "check_of_the_search": "Of 139 random reactions that were searched again, with 2.5 times the effort and other random starts, 0 of 263 species and 2 of 32 saddles came out over 4 kJ/mol lower. The largest fall in a barrier was 41 kJ/mol (13%). The reaction enthalpies moved by a mean of 0.1 kJ/mol (0.04%). That leaves out 1 whose repeat hadn't ended.", "products_less_reactants": {"enthalpy_at_298_K_kJ_per_mol": {"ωB97M-V": 143.1, "PBE0-D3(BJ)": 167.8, "r²SCAN-D4": 176.3, "ωB97M(2)": 154.9, "CCSD(T)": 145.9}, "agreement": "The 5 values agree on its sign. They span 33 kJ/mol, or 23% of ωB97M-V's.", "its_parts_kJ_per_mol": {"ωB97M-V electronic energy": 151.1, "spin–orbit shift": -0.5, "PBE0-D3(BJ) zero-point energy": -10.7, "heating to 298 K": 3.3}, "PBE0-D3(BJ)_entropy_at_298_K_J_per_mol_K": 158, "ωB97M-V_Gibbs_energy_at_1_bar_kJ_per_mol": {"298 K": 96, "500 K": 63, "700 K": 31}, "D3(BJ)_dispersion's_part_of_PBE0's_value_kJ_per_mol": 10.8}, "the_broken_bond_in_PBE0-D3(BJ)": {"ligand": "CO", "distances_Å": {"Ru–C": 1.871}, "bond_order": 1.02, "relaxed_force_constant_N_per_m": 304, "ligand's_intrinsic_charge_e": -0.01, "ligand's_Bader_charge_e": -0.11, "electronic_energy_to_part_the_unrelaxed_fragments_kJ_per_mol": 225, "their_relaxation_afterwards_kJ_per_mol": {"the rest": -48, "the ligand": -1}}, "ceilings_on_the_rate": {"method": "A rough ceiling, as no path was searched: the equilibrium constant, times the rate at which the two products would rejoin if every collision of hard spheres 5 Å across did so, and at most kT/h. A barrier to rejoining, a change of spin or the need to line up makes the real rate lower, perhaps by powers of ten. It's the forward rate alone, in the high-pressure limit, so a small molecule at a reactor's pressure can be far slower, and a surface far faster. The rates aren't checked against measurements, and an error of 10 kJ/mol changes one 8-fold at 300 °C. The methods share their entropies, whose error can be tenfold too, and isn't in the spread.", "200 °C": {"log10_of_the_rate_per_s": {"ωB97M-V": 2.4, "PBE0-D3(BJ)": -0.3, "r²SCAN-D4": -1.2, "ωB97M(2)": 1.1, "CCSD(T)": 2.1}, "spread_across_methods_in_powers_of_ten": 3.7, "in_ωB97M-V": {"set_by": "the products' parting", "ΔH_kJ_per_mol": 142, "log10_of_the_prefactor_of_exp(−ΔH/RT)_per_s": 18.1}}, "300 °C": {"log10_of_the_rate_per_s": {"ωB97M-V": 5.1, "PBE0-D3(BJ)": 2.9, "r²SCAN-D4": 2.1, "ωB97M(2)": 4.1, "CCSD(T)": 4.9}, "spread_across_methods_in_powers_of_ten": 3.0, "in_ωB97M-V": {"set_by": "the products' parting", "ΔH_kJ_per_mol": 141, "log10_of_the_prefactor_of_exp(−ΔH/RT)_per_s": 18.0}}, "400 °C": {"log10_of_the_rate_per_s": {"ωB97M-V": 7.0, "PBE0-D3(BJ)": 5.1, "r²SCAN-D4": 4.5, "ωB97M(2)": 6.1, "CCSD(T)": 6.8}, "spread_across_methods_in_powers_of_ten": 2.6, "in_ωB97M-V": {"set_by": "the products' parting", "ΔH_kJ_per_mol": 140, "log10_of_the_prefactor_of_exp(−ΔH/RT)_per_s": 17.9}}}, "species": [{"species": "RuCpCl(CO)2", "name": "dicarbonylchloro(cyclopentadienyl)ruthenium", "formula": "C7H5ClO2Ru", "spin": "singlet", "spins_tried": ["singlet", "triplet", "quintet"], "starts_relaxed": {"by the learned potential": 38, "by DFT, until clearly higher": 5}, "in_PBE0-D3(BJ)": {"bonds_to_the_centre": [{"ligand": "Cp", "count": 1, "binds": "by 5 of its 5 possible donor atoms", "distances_Å": {"Ru–C": [2.208, 2.208, 2.249, 2.249, 2.262]}, "sum_of_those_bonds'_orders": 1.33, "ligand's_intrinsic_charge_e": -0.17}, {"ligand": "Cl", "count": 1, "distances_Å": {"Ru–Cl": 2.374}, "bond_order": 0.53, "relaxed_force_constant_N_per_m": 181, "ligand's_intrinsic_charge_e": -0.5}, {"ligand": "CO", "count": 2, "distances_Å": {"Ru–C": 1.871}, "bond_order": 1.02, "relaxed_force_constant_N_per_m": 304, "ligand's_intrinsic_charge_e": -0.01}], "angles_degrees": {"C–Ru–C": [90], "C–Ru–Cl": [90], "C–Ru–Cp": [128], "Cl–Ru–Cp": [121]}, "centre's_charge_e": {"intrinsic": 0.69, "Bader": 0.88}, "dipole_moment_D": 5.83, "highest_filled_level_eV": -6.59, "orbital_gap_eV": 4.96, "zero_point_energy_kJ_per_mol": 272.4, "entropy_at_298_K_J_per_mol_K": 432, "strongest_harmonic_infrared_bands_[cm⁻¹,km/mol]": [[582, 45], [607, 40], [833, 53], [2108, 862], [2154, 707]], "atoms_Å": "Ru 0.000 0.000 0.000; C 0.371 0.849 2.004; C -0.852 0.111 2.079; C -1.772 0.729 1.201; C -1.152 1.841 0.586; C 0.187 1.913 1.085; H 1.271 0.647 2.563; H -1.041 -0.754 2.692; H -2.760 0.361 0.973; H -1.607 2.511 -0.125; H 0.923 2.658 0.827; Cl -1.478 -1.354 -1.272; C 1.182 -1.444 0.137; O 1.909 -2.311 0.265; C 0.836 0.547 -1.582; O 1.347 0.924 -2.527"}}, {"species": "RuCpCl(CO)", "name": "carbonylchloro(cyclopentadienyl)ruthenium", "formula": "C6H5ClORu", "spin": "singlet", "spins_tried": ["singlet", "triplet", "quintet"], "starts_relaxed": {"by the learned potential": 54, "by DFT, until clearly higher": 4}, "in_PBE0-D3(BJ)": {"bonds_to_the_centre": [{"ligand": "Cp", "count": 1, "binds": "by 5 of its 5 possible donor atoms", "distances_Å": {"Ru–C": [2.135, 2.135, 2.157, 2.214, 2.215]}, "sum_of_those_bonds'_orders": 1.89, "ligand's_intrinsic_charge_e": -0.06}, {"ligand": "Cl", "count": 1, "distances_Å": {"Ru–Cl": 2.274}, "bond_order": 0.66, "relaxed_force_constant_N_per_m": 209, "ligand's_intrinsic_charge_e": -0.47}, {"ligand": "CO", "count": 1, "distances_Å": {"Ru–C": 1.878}, "bond_order": 1.08, "relaxed_force_constant_N_per_m": 265, "ligand's_intrinsic_charge_e": -0.06}], "angles_degrees": {"C–Ru–Cl": [99], "C–Ru–Cp": [126], "Cl–Ru–Cp": [136]}, "centre's_charge_e": {"intrinsic": 0.59, "Bader": 0.79}, "dipole_moment_D": 5.2, "highest_filled_level_eV": -6.53, "orbital_gap_eV": 3.67, "zero_point_energy_kJ_per_mol": 248.3, "entropy_at_298_K_J_per_mol_K": 393, "strongest_harmonic_infrared_bands_[cm⁻¹,km/mol]": [[338, 20], [350, 49], [483, 21], [845, 26], [2095, 964]], "atoms_Å": "Ru 0.000 0.000 0.000; C -1.902 0.772 0.586; C -2.154 -0.513 -0.015; C -1.703 -0.472 -1.335; C -1.159 0.838 -1.584; C -1.361 1.621 -0.416; H -2.146 1.056 1.597; H -2.541 -1.380 0.498; H -1.678 -1.302 -2.024; H -0.739 1.182 -2.516; H -1.084 2.656 -0.290; Cl 1.131 -1.945 0.332; C 1.356 1.200 0.496; O 2.065 2.056 0.761"}}, {"species": "CO", "name": "carbon monoxide", "formula": "CO", "smiles": "[C-]#[O+]", "spin": "singlet"}], "run_times": ["search over shapes, conformers and spins, with the learned potential OrbMol-v2, 3 runs (2 to 16 atoms): 11 to 156 s each on 4 vCPUs (AMD EPYC, Intel Xeon).", "PBE0-D3(BJ) relaxations and vibrations, in the DFT code, 2 runs (14 to 16 atoms): 551 to 900 s each on 8 vCPUs (AMD EPYC).", "single points in four functionals, with PBE0's charges and bond orders, in the DFT code, 2 runs (14 to 16 atoms): 260 to 555 s each on 8 vCPUs (AMD EPYC).", "PBE0-D3(BJ) relaxations and vibrations, in the DFT code (2 atoms): 6 s on 4 vCPUs (AMD EPYC).", "single points in four functionals, with PBE0's charges and bond orders, in the DFT code (2 atoms): 9 s on 4 vCPUs (AMD EPYC).", "PBE0 single points without and with spin–orbit coupling, in the DFT code (16 atoms): 24 s on 8 vCPUs (AMD EPYC).", "CCSD(T) in a triple-zeta basis, and MP2 in a quadruple-zeta one, in the DFT code (16 atoms): 741 s on 32 vCPUs (AMD EPYC).", "PBE0 single points without and with spin–orbit coupling, in the DFT code, 2 runs (2 to 14 atoms): 3 to 59 s each on 4 vCPUs (AMD EPYC).", "CCSD(T) in a triple-zeta basis, and MP2 in a quadruple-zeta one, in the DFT code (14 atoms): 530 s on 16 vCPUs (AMD EPYC).", "CCSD(T) in a triple-zeta basis, and MP2 in a quadruple-zeta one, in the DFT code (2 atoms): 3 s on 4 vCPUs (AMD EPYC).", "PBE0-D3(BJ) single points of the two unrelaxed fragments, in the DFT code (14 atoms): 71 s on 4 vCPUs (AMD EPYC)."]}